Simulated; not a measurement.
{"formula": "CsGdTe2", "space_group": "R-3m", "property": "refractive index and optical absorption", "method": {"name": "r²SCAN+rVV10 by independent particles, moved to HSE06's gap, without excitons, local fields, phonons or spin–orbit coupling", "program": "dft", "known_error": "We have no test on magnets, and in our tests on 54 other crystals with direct gaps over 1.2 eV, it missed the refractive index measured below the gap by 3% on average."}, "notes": ["In a magnet one shift for all transitions is crude, and those within an ion's own shell, which colour many such crystals, are missing. If p, d or f levels of Te form a band edge, spin–orbit coupling mixes them, which can brighten a weak or forbidden transition, though not one that parity forbids, and can shrink the spread between polarisations. r²SCAN+rVV10 misplaces the f levels of Gd, so the transitions from or to them are unreliable.", "The onsets share the error of HSE06's gap. In our tests on 150 semiconductors to which it gave 1 to 4 eV, HSE06 missed the measured gap by 0.3 eV on average, and was up to about 1 eV too narrow in ionic ones.", "The remaining notes are on the crystal's structure and ground state.", "The gap in r²SCAN+rVV10 is typically 20 to 30% too narrow, by our tests.", "With spin–orbit coupling a gap in r²SCAN+rVV10 is usually too narrow, so it needn't be nearer the real one than the gap without.", "r²SCAN+rVV10 can choose the wrong magnetic order, or give one to a crystal that really has none."], "caution": "Some of these results are doubtful; see the notes after them.", "structure": {"cell": {"a": 4.541, "c": 26.573}, "sites": [["Cs", "3a", 0, 0, 0], ["Gd", "3b", 0, 0, 0.5], ["Te", "6c", 0, 0, 0.2309]], "relaxed_in": "r²SCAN+rVV10", "starting_structure": "a calculated one from the Alexandria database"}, "values": {"refractive_index_at_long_wavelengths": 2.49, "electronic_permittivity": 6.18, "refractive_index_at_589_nm": 2.84, "refractive_index_at_589_nm_by_polarisation": {"across c": 2.92, "along c": 2.65}, "birefringence_at_long_wavelengths": 0.125, "birefringence_at_589_nm": 0.309, "abbe_number": null, "onset_of_direct_absorption_at_1_per_μm_eV": 2.32, "onset_above_band_gap_eV": 0.39, "onset_of_direct_absorption_at_10_per_μm_eV": 2.73, "direct_absorption_at_589_nm_per_μm": 0.28, "efficiency_of_an_ideal_solar_cell_0.5_μm_thick_by_direct_absorption_percent": 14.3}, "ground_state": {"method": "r²SCAN+rVV10", "program": "dft", "energy_above_hull_meV_per_atom": 0, "magnetic_order": "antiferromagnetic"}, "notes_on_the_results": {"notes": ["Every transition is moved up by 0.35 eV, which makes the least direct gap 2.04 eV, as in HSE06. The band gap in HSE06 is 1.93 eV, and without phonons nothing is absorbed between the two.", "The transition across r²SCAN+rVV10's least direct gap is weak: its Kane energy 2|p|²/m is 0.21 eV, as a mean over polarisations (0.31 across c and 0.01 along c). That is summed over the 2 transitions within about 0.03 eV of the lowest. The first transition at that point whose mean Kane energy is 1 eV or more lies 0.67 eV higher.", "Some polarisation reaches 1 per μm at 2.14 eV, and at 2.62 eV all of them do, a spread of 0.48 eV. By axis, it is first reached at 2.25 eV across c and 2.58 eV along c.", "Up to 9 eV, the mean ε₂, smoothed by 0.1 eV, has peaks of 8.6 at 3.2 eV, 8.4 at 5.2 eV and 7.6 at 6.0 eV.", "Light of 589 nm lies above the direct gap, so the index there is the real part of a complex one, which we haven't tested and which can change fast with the wavelength. The mean index rises by 0.5005 from 656 to 486 nm, for an Abbe number of 3.7, which doesn't count, since the crystal absorbs at or near those wavelengths.", "Sunlight (AM1.5G) offers 16.2 mA/cm² above the band gap of 1.93 eV, of which a film 500 nm thick on a mirror, with no reflection at its front, absorbs 9.6 by direct transitions. With only the radiative loss of a perfect absorber with that gap, a film's efficiency would be 14.3%.", "The order of its spins splits polarisations that the given structure makes alike, so the spread of the onsets is unsure, and the birefringence may owe something to that order.", "Spin–orbit coupling, which is left out, narrows the band gap by an estimated 0.27 eV, and may move the onsets by as much. The absorption at 589 nm could then be much stronger."]}, "run_times": {"this_property": ["HSE06 single point with band energies (8 atoms, 25 k-points, bands at 7 k-points, spin-polarised): 34 s on 16 vCPUs (AMD EPYC).", "PBEsol+U single point (8 atoms, 10 k-points, spin-polarised): 10 s on 4 vCPUs (Intel Xeon).", "HSE06 single point (8 atoms, 25 k-points, spin-polarised): 12 s on 16 vCPUs (AMD EPYC).", "r²SCAN+rVV10 single point with independent-particle optics (8 atoms, 128 k-points, 137 bands, k·p interpolation between the k-points, spin-polarised): 74 s on 16 vCPUs (Intel Xeon).", "r²SCAN+rVV10 single point with independent-particle optics (8 atoms, 128 k-points, 1 k-point for the optics, 42 empty bands, spin-polarised): 26 s on 16 vCPUs (AMD EPYC).", "Together these used 40 vCPU-minutes."]}}